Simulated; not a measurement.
{"formula": "Hf4Fe3Ru", "space_group": "P4/mmm", "property": "magnetic ground state among collinear orders", "method": {"name": "r²SCAN", "program": "dft", "known_error": "On metals of V to Ni other than oxides and halides in our tests, it told rightly whether a magnet has a net moment or is an antiferromagnet in 82 of 96, made strong magnets' net moments 14% too large on average, and gave moments to 13 of 22 that have no magnetic order. Its competing phases and elements may have used any of our builds. Put on one zero, their energies agreed within 0.13 meV per atom in nine of ten, but about one magnetic run in fifty ended in another state."}, "notes": ["The moments are spins alone, and a site's is that within a sphere whose radius is about 0.4 of its atom's shortest bond.", "A label such as Hf2 counts that element's sites, in the structure's order.", "The values with spin–orbit coupling rest on a further run, with no atom moved and the spins started along c. All the others leave it out.", "r²SCAN puts the magnetic metals Cr, Fe and Co too low in energy beside many of their compounds, so one that has been made can seem unstable, most of all where that element is among its competing phases.", "Plain r²SCAN's moments in the antiferromagnetic metals that we tested were about right where the measured ones are large, but 1 to 2 μB too high where those are about 2 μB or less. Plain r²SCAN also gives moments, small or large, to many metals that have no magnetic order."], "caution": "Some of these results are doubtful; see the notes after them.", "structure": {"cell": {"a": 3.174, "c": 12.56}, "sites": [["Hf", "2g", 0, 0, 0.1232], ["Hf", "2g", 0, 0, 0.3697], ["Fe", "1c", 0.5, 0.5, 0], ["Fe", "2h", 0.5, 0.5, 0.2475], ["Ru", "1d", 0.5, 0.5, 0.5]], "relaxed_in": "r²SCAN", "starting_structure": "a calculated one from the Alexandria database"}, "values": {"magnetic_order": "antiferromagnetic", "kind_of_order_is_decided_in_this_method": true, "net_moment_μB_per_formula_unit": 0.0, "site_moments_μB": {"Hf2": [0.13, -0.13], "Fe1": [1.16, -1.16], "Fe2": [1.05, -1.05]}, "with_spin_orbit": {"sizes_of_spin_moments_μB": {"Fe": {"from": 1.01, "to": 1.13}}}, "without_it_on_the_same_k_points": {"sizes_of_spin_moments_μB": {"Fe": {"from": 1.02, "to": 1.14}}}, "list_of_orders": [{"order": "the ground state's order (spins opposed in all of the Fe1–Fe2 pairs at 3.11 Å, none of the Fe1–Fe1 pairs at 3.17 Å and 1/5 of the Fe2–Fe2 pairs at 6.35 Å)", "energy_meV_per_magnetic_atom": -2.1}, {"order": "spins opposed in all of the Fe1–Fe2 pairs at 3.11 Å, none of the Fe1–Fe1 pairs at 3.17 Å and none of the Fe2–Fe2 pairs at 6.35 Å", "energy_meV_per_magnetic_atom": 0}, {"order": "spins opposed in none of the Fe1–Fe2 pairs at 3.11 Å, half of the Fe1–Fe1 pairs at 3.17 Å and 1/5 of the Fe2–Fe2 pairs at 6.35 Å", "energy_meV_per_magnetic_atom": 11.6}]}, "ground_state": {"method": "r²SCAN", "program": "dft", "energy_above_hull_meV_per_atom": 48}, "notes_on_the_results": {"notes": ["By their coarse meshes of k-points, the list's energies can be several meV off.", "Spins are opposed in all of the Fe1–Fe2 pairs at 3.11 Å and in none of the Fe1–Fe1 pairs at 3.17 Å. The spins form alternating (001) layers, 3.1 to 6.3 Å apart.", "This is the lowest state found from 19 collinear starts. The list's distances and energies, per Fe, are from rougher runs with fewer k-points, on the structure relaxed from parallel spins. With the two compared states relaxed and with the full k-points, this state lies 1.3 meV per Fe below the state that parallel spins led to. Some spins of a parallel start turned over by themselves, so there is no relaxed parallel state to compare with. The list leaves out further states, from +11.8 up."]}}